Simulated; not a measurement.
{"formula": "Tl4Y3PuTe8", "space_group": "R-3m", "property": "relaxed structure and formation energy", "method": {"name": "r²SCAN+rVV10", "program": "dft", "known_error": "On compounds of Pa to Cm in our tests, with or without rVV10, it missed over 50 measured formation enthalpies by 0.07 to 0.08 eV per atom and 147 volumes by 2.2% on average."}, "notes": ["A learned potential took the relaxation's first steps, and DFT finished it. No distortion of lower symmetry was looked for, except any that an order of spins or orbitals brings, so the crystal may be unstable against one.", "The values with spin–orbit coupling rest on a further run, with no atom moved and the spins started along c. All the others leave it out. With Pa to Cm we haven't tested the coupling's effect on the formation energy against measurement, and it can differ much between functionals and between programs.", "The hull is built from a list of measured and predicted phases of these elements, in the same method. Most of those were relaxed by a learned potential and then loosely by DFT, which in a few left the potential's cell as it was.", "In our tests the cohesive energies of 22 transition metals missed by 0.4 eV per atom on average, and a compound carries its elements' errors in proportion.", "In our tests the cohesive energies of Th to Cm missed by up to 1 eV per atom.", "Without spin–orbit coupling, which lowers free atoms of Tl, Pb, Bi and Po, the cohesive energy is too high.", "The density takes Pu's mass number as 244.", "A label such as Tl1 counts that element's sites, in the structure's order.", "Our list of phases has no other structure of this formula, so none was compared.", "A partly filled 5f shell has several states in r²SCAN, and a calculation can end in one that is up to 0.1 eV per atom above the lowest, with another gap and another ranking of the magnetic orders.", "The moments on plutonium are the spins alone, without the orbital moment, which opposes the spin and is usually as large or larger. The real moments on plutonium, and their order, may be quite different, or they may vanish. With five 5f electrons plutonium's real moment is about 1 μB at most, and with six it is zero, so a larger spin here doesn't mean a larger real moment.", "Plutonium has no stable isotope, so this crystal is radioactive.", "r²SCAN+rVV10 can choose the wrong magnetic order, or give one to a crystal that really has none."], "caution": "Some of these results are doubtful; see the notes after them.", "values": {"formation_energy_eV_per_atom": -1.195, "energy_above_hull_meV_per_atom": 0, "cohesive_energy_eV_per_atom": 4.08, "band_gap_eV": 0.39, "density_g_per_cm3": 7.08, "volume_Å3_per_atom": 34.44, "magnetic_order": "antiferromagnetic", "kind_of_order_is_decided_in_this_method": true, "net_moment_μB_per_formula_unit": 0.0, "formation_energy_with_spin_orbit_eV_per_atom": -1.15, "band_gap_with_spin_orbit_eV": 0.42, "dimensions_of_bonding": 3, "is_polar": false, "nearest_neighbours_Å": {"Y–Te": 3.09, "Pu–Te": 3.13, "Tl–Te": 3.41}, "neighbours": {"Tl1": "6 Te at 3.41 Å [TlTe₆ octahedron, angles 80 to 100°]", "Tl2": "6 Te (2 at 3.44 and 4 at 3.45 Å) [TlTe₆ octahedron, angles 80 to 100°]", "Y": "6 Te (4 at 3.09 and 2 at 3.10 Å) [YTe₆ octahedron]", "Pu": "6 Te at 3.13 Å [PuTe₆ octahedron]", "Te1": "3 Y at 3.10 Å and 3 Tl at 3.44 Å", "Te2": "2 Y at 3.09 Å, 1 Pu at 3.13 Å and 3 Tl (1 at 3.41 and 2 at 3.45 Å)"}, "lowest_mixture_of_other_formulas": [{"formula": "TlYTe2", "space_group": "R-3m", "share_of_atoms": 0.75, "formation_energy_eV_per_atom": -1.244, "structure_is_from": "the Materials Project"}, {"formula": "TlPuTe2", "space_group": "R-3m", "share_of_atoms": 0.25, "formation_energy_eV_per_atom": -1.043, "structure_is_from": "Alexandria"}], "energy_above_that_mixture_meV_per_atom": -1}, "structure": {"cell": {"a": 8.886, "c": 24.179}, "sites": [["Tl", "3a", 0, 0, 0], ["Tl", "9e", 0.5, 0, 0], ["Y", "9d", 0.5, 0, 0.5], ["Pu", "3b", 0, 0, 0.5], ["Te", "6c", 0, 0, 0.2385], ["Te", "18h", 0.1643, 0.8357, 0.0943]], "relaxed_in": "r²SCAN+rVV10", "before_relaxation": {"source": "a calculated one from the Alexandria database", "space_group": "R-3m", "cell": {"a": 8.939, "c": 24.472}, "sites": [["Tl", "3a", 0, 0, 0], ["Tl", "9e", 0.5, 0, 0], ["Y", "9d", 0.5, 0, 0.5], ["Pu", "3b", 0, 0, 0.5], ["Te", "6c", 0, 0, 0.2379], ["Te", "18h", 0.1649, 0.8351, 0.0952]]}}, "notes_on_the_results": {"notes": ["Through its 6 Te, Tl1 shares edges with 6 Tl and 6 Y, and corners with 6 Pu. Through its 6 Te, Tl2 shares edges with 6 Tl, 4 Y and 2 Pu, and corners with 6 Y. Through its 6 Te, Y shares edges with 6 Tl, 4 Y and 2 Pu, and corners with 6 Tl. Through its 6 Te, Pu shares edges with 6 Tl and 6 Y, and corners with 6 Tl.", "The formation energy is relative to hcp Tl, hcp Y (ferromagnetic in r²SCAN+rVV10, unlike the real metal; the moments lower that metal by about 40 meV per Y atom), distorted δ-Pu (not its usual form, antiferromagnetic in r²SCAN+rVV10, unlike the real metal) and trigonal Te.", "In its magnetic order, a distortion shifts atoms by up to 0.01 Å, which is averaged out in the structure that is given.", "Whether the band gap is direct is left open, since the calculated cell, of 32 atoms, is nearly 8 copies of a smaller one, whose bands it folds together.", "Spin–orbit coupling changes the gap by at most a third, and on average narrows the direct gaps by under a third of the least one, so the bands are taken not to be inverted by it. Its band edges weren't searched for again with spin–orbit coupling, so its gap with that may be too wide.", "In r²SCAN+rVV10, a gap as narrow as this crystal's is often half the real one, or less."]}, "run_times": {"relaxation_and_ground_state": ["The learned potential PET-OMat, first guess at the structure, which DFT may not use (16 atoms): 8 s on 4 vCPUs (AMD EPYC).", "r²SCAN+rVV10 single point (16 atoms, 16 k-points, spin-polarised): 3.1 min on 4 vCPUs (Intel Xeon).", "r²SCAN+rVV10 single point, 11 runs (spin-polarised): from 45 s (32 atoms, 49 k-points, light settings) to 6.8 min (32 atoms, 64 k-points, light settings) on 16 vCPUs, summing to 23 min.", "r²SCAN+rVV10 relaxation, 8 runs (spin-polarised): from 4.9 min (16 atoms, 432 k-points, 2 steps) to 29 min (32 atoms, 48 k-points, 7 steps) on 16 vCPUs (Intel Xeon), summing to 2.1 h.", "r²SCAN+rVV10 single point with band energies, 3 runs (32 atoms, spin-polarised): from 8.5 min (48 k-points, bands at 27 k-points) to 18 min (48 k-points, bands at 55 k-points) on 16 vCPUs (Intel Xeon), summing to 36 min.", "r²SCAN+rVV10+SOC single point with band energies (32 atoms, 15 k-points, bands at 12 k-points): 41 min on 16 vCPUs (Intel Xeon).", "Together these used 60 vCPU-hours."]}}